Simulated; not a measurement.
{"formula": "La2PtZn4Ge3", "space_group": "P-4m2", "property": "orbital make-up of the electronic states", "method": {"name": "r²SCAN, with Löwdin's projections of the states", "program": "our DFT code", "known_error": "In our tests on 61 crystals, our DFT code and VASP agreed within 0.05 eV on a centre and 1 point on a share nine times in ten, but another choice of orbitals often changes a share by 10 to 60% of itself, and typically moves a centre by 0.1 eV, or by 0.3 for an early metal's d and 0.7 for a metal's p."}, "notes": ["Our DFT code projects the states on free atoms' orbitals, made orthogonal by Löwdin's method, and our own script averages over energy, so counts and shares are approximate.", "A shell's centre is the mean energy of the middle 80% of its filled states, over all its element's atoms, and its marks are the means around their 10% and 90% points. Its count includes its share of the bonds, so a formally empty shell has one too.", "In our tests against measurement (in arXiv:1505.05245 and arXiv:2007.11150), r²SCAN put the d states of Zn and Cd 1.6 to 3.2 eV too high.", "Energies are from the Fermi level, and states are counted down to −12 eV, or −17 for La 5d, Zn 3d, Ge 4s and Ge 4p. A shell may have gaps between its marks, so its centre is a mean and needn't be a level. Weight in a distant band can pull a mark far out, and the centre too.", "Densities of states are of both spins, and are converged to about 5%, except beside narrow peaks and in dips. Those at the Fermi level are averaged over about 0.1 eV, so beside a steep edge they take in its tail.", "The rest of the states lies in shells that aren't named, such as most elements' outer s, or in no orbital, as between the atoms. Most metals' empty p shells aren't projected on, so their neighbours' counts and shares take in part of that weight.", "The d shell of La is wide enough to take in part of the neighbours' states, so its weight in the filled states and at the Fermi level can be too high.", "The f shell of La is empty in the free atom, so its count is mixed in from other states, and its weight in the filled states and at the Fermi level depends much on the projection.", "These states are calculated without spin–orbit coupling, which would split Pt 5d."], "values": {"filled_shells": {"La 5d": {"electrons_per_atom": 2.4, "centre_eV": -2.76, "lower_mark_eV": -8.0, "upper_mark_eV": -0.3}, "La 4f": {"electrons_per_atom": 0.2, "centre_eV": -1.88, "lower_mark_eV": -5.4, "upper_mark_eV": -0.2}, "Pt 5d": {"electrons_per_atom": 9.1, "centre_eV": -3.09, "lower_mark_eV": -5.1, "upper_mark_eV": -1.6}, "Zn 3d": {"electrons_per_atom": 9.9, "centre_eV": -7.76, "lower_mark_eV": -8.1, "upper_mark_eV": -7.4}, "Ge 4s": {"electrons_per_atom": 1.5, "centre_eV": -9.01, "lower_mark_eV": -10.5, "upper_mark_eV": -3.9}, "Ge 4p": {"electrons_per_atom": 3.5, "centre_eV": -3.15, "lower_mark_eV": -6.5, "upper_mark_eV": -1.0}}, "states_at_the_fermi_level_per_eV_per_atom": 0.35, "mean_states_per_eV_per_atom_in_ranges_from_the_fermi_level": {"−1.5 to 0 eV": 0.37, "−0.3 to 0 eV": 0.42, "0 to 0.3 eV": 0.26, "0 to 1.5 eV": 0.4}, "shares_at_the_fermi_level_percent": {"La 5d": 40, "Ge 4p": 22, "Pt 5d": 7, "La 4f": 5, "Ge 4s": 2, "Zn 3d": 1, "the rest": 23}, "states_at_the_fermi_level_per_eV_per_atom_of_its_element": {"La 5d": 0.71, "La 4f": 0.09, "Pt 5d": 0.23, "Zn 3d": 0.013, "Ge 4s": 0.026, "Ge 4p": 0.26}}, "structure": {"cell": {"a": 4.284, "c": 10.574}, "sites": [["La", "2g", 0, 0.5, 0.245], ["Pt", "1a", 0, 0, 0], ["Zn", "1c", 0.5, 0.5, 0.5], ["Zn", "1d", 0, 0, 0.5], ["Zn", "2g", 0, 0.5, 0.8707], ["Ge", "1b", 0.5, 0.5, 0], ["Ge", "2g", 0, 0.5, 0.6368]], "relaxed_in": "r²SCAN", "starting_structure": "a calculated one from the Alexandria database"}, "ground_state": {"method": "r²SCAN", "program": "our DFT code", "energy_above_hull_meV_per_atom": 59, "magnetic_order": "none"}, "notes_on_the_results": {"notes": ["Within 1.5 eV of the Fermi level the density of states, per eV and atom and averaged over about 0.1 eV, is highest (0.84) at the upper end of that range. Within 1.5 eV of the Fermi level it is lowest (0.16) at +0.85 eV."]}, "run_times": {"this_property": ["Our DFT code, r²SCAN single point with density of states (10 atoms, 256 k-points, 1,575-point k-mesh for the density of states): 37 s on 16 vCPUs (AMD EPYC)."]}}